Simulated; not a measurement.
{"formula": "MgCuSi2P4", "space_group": "I-4", "property": "plasma frequency and Fermi velocity", "method": {"name": "r²SCAN", "program": "The DFT code and BoltzTraP2 26.3.1", "known_error": "In our tests on 28 metals, its plasma frequencies missed the measured ones by 13% in the median and were mostly too high, most of all in the magnets Fe and FeSn, at 1.7 and 2.6 times the measured."}, "notes": ["BoltzTraP2 interpolated the bands from 242 irreducible k-points. The sums over the Fermi surface are at 300 K, without spin–orbit coupling. The plasma frequency is Drude's, unscreened. All electrons are taken to have one mean free path λ, which isn't calculated. Correlations that make electrons heavier are left out.", "These are the figures of the magnetic order that is given, and can change much with that order."], "caution": "The crystal's structure or ground state is in some doubt; see the notes after the results.", "structure": {"cell": {"a": 5.536, "c": 10.073}, "sites": [["Mg", "2a", 0, 0, 0], ["Cu", "2c", 0, 0.5, 0.25], ["Si", "2b", 0, 0, 0.5], ["Si", "2d", 0, 0.5, 0.75], ["P", "8g", 0.2267, 0.2343, 0.634]], "relaxed_in": "r²SCAN", "starting_structure": "a calculated one from the Open Quantum Materials Database"}, "values": {"plasma_frequency_eV": 2.32, "rms_fermi_velocity_1e5_m_per_s": 2.52, "resistivity_times_mean_free_path_1e-16_ohm_m2": 25.1, "spin_polarisation_of_current_percent": -7}, "ground_state": {"method": "r²SCAN", "program": "dft", "energy_above_hull_meV_per_atom": 86, "magnetic_order": "ferromagnetic", "kind_of_order_is_decided_in_this_method": false}, "notes_on_the_results": {"notes": ["The resistivity times λ is 24.8 × 10⁻¹⁶ Ω m² in the ab plane and 25.8 along c, with a harmonic mean of 25.1.", "The mean plasma frequency is 1.58 eV for the majority spin and 1.69 eV for the minority spin, which add in squares. In these sums the two spins have 0.29 and 0.33 states per eV and atom, with root-mean-square velocities of 2.52 and 2.52 × 10⁵ m/s. With one relaxation time, the current's spin polarisation is 7%, in favour of the minority spin.", "The remaining notes are on the crystal's structure and ground state.", "The magnetic order is undecided, since the lowest states are too close to rank with confidence. DFT often gives a metal weak moments that the real one lacks, so this one's may not be real."]}, "run_times": {"this_property": ["r²SCAN single point with band energies, 3 runs (8 atoms, 600 k-points, spin-polarised): from 35 s (bands at 87 k-points) to 57 s (bands at 320 k-points) on 16 vCPUs (Intel Xeon), summing to 2.3 min.", "BoltzTraP2, band interpolation and Boltzmann transport, 2 runs (8 atoms, 6 bands): 4 s (87 irreducible k-points) and 4 s (242 irreducible k-points) on 4 vCPUs (AMD EPYC).", "Together these used 37 vCPU-minutes."]}}